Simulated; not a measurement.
{"formula": "C4H6N6O", "space_group": "Cc", "property": "refractive index and optical absorption", "method": {"name": "r²SCAN+rVV10 by independent particles, moved to HSE06's gap, without excitons, local fields, phonons or spin–orbit coupling", "program": "dft", "known_error": "In our tests on three crystals of molecules or rare-gas atoms the refractive index was 6 to 9% too high, partly because their relaxed cells are denser than the measured ones."}, "notes": ["Local fields, which are strong in a molecule or a molecular ion, would lower the index most along its bonds, and can halve the birefringence, though they hardly changed a carbonate's.", "The onsets rest on HSE06's gap, which is too narrow in such crystals, and leave out excitons, which lower a real edge and so take back much of that error, or reverse it. In our two tests, that gap lay 0.3 and 0.4 eV above the measured edge of absorption.", "Coordinates of k are in the reciprocal axes of the conventional cell.", "The remaining notes are on the crystal's structure and ground state.", "In a crystal of molecules, the gap in r²SCAN+rVV10 was typically 35 to 45% narrower than by G₀W₀ in our tests."], "caution": "The crystal's structure or ground state is in some doubt; see the notes after the results.", "structure": {"cell": {"a": 3.589, "b": 15.996, "c": 10.766, "beta": 92.34}, "sites": [["C", "4a", 0, 0.1081, 0], ["C", "4a", 0.0219, 0.1579, 0.3405], ["C", "4a", 0.0514, 0.1622, 0.5422], ["C", "4a", 0.2387, 0.2183, 0.9387], ["H", "4a", 0.0236, 0.184, 0.6365], ["H", "4a", 0.336, 0.4302, 0.3128], ["H", "4a", 0.3938, 0.442, 0.556], ["H", "4a", 0.4498, 0.0339, 0.6422], ["H", "4a", 0.4366, 0.0237, 0.2622], ["H", "4a", 0.4693, 0.3243, 0.7447], ["O", "4a", 0.1027, 0.4916, 0.2098], ["N", "4a", 0.1213, 0.1823, 0.8341], ["N", "4a", 0.172, 0.1765, 0.0439], ["N", "4a", 0.1977, 0.0908, 0.3799], ["N", "4a", 0.2164, 0.0936, 0.5084], ["N", "4a", 0.4238, 0.295, 0.9397], ["N", "4a", 0.4698, 0.3893, 0.3761]], "relaxed_in": "r²SCAN+rVV10", "starting_structure": "a measured one from the Crystallography Open Database"}, "values": {"refractive_index_at_long_wavelengths": 1.72, "electronic_permittivity": 2.94, "refractive_index_at_589_nm": 1.74, "refractive_index_at_589_nm_by_polarisation": {"at 6° from a": 1.59, "nearly perpendicular to the ab plane": 1.81, "along b": 1.82}, "birefringence_at_long_wavelengths": 0.207, "birefringence_at_589_nm": 0.222, "abbe_number": 35, "onset_of_direct_absorption_at_1_per_μm_eV": 5.38, "onset_above_band_gap_eV": 0.0, "onset_of_direct_absorption_at_10_per_μm_eV": 5.41, "direct_absorption_at_589_nm_per_μm": 0, "efficiency_of_an_ideal_solar_cell_0.5_μm_thick_by_direct_absorption_percent": 0.0}, "ground_state": {"method": "r²SCAN+rVV10", "program": "dft", "energy_above_hull_meV_per_atom": 215, "magnetic_order": "none"}, "notes_on_the_results": {"notes": ["Every transition is moved up by 0.97 eV, which makes the least direct gap 5.38 eV, as in HSE06. That is also its band gap.", "The transition across r²SCAN+rVV10's least direct gap, at the zone-boundary point k = (0.5, 0.5, −0.5), is weak: its Kane energy 2|p|²/m is 0.81 eV, as a mean over polarisations. The first transition at that point whose mean Kane energy is 1 eV or more lies 1.68 eV higher. But absorption is strong just above that gap, so the transition across the least direct gap doesn't describe the edge.", "Some polarisation reaches 1 per μm at 5.38 eV, and at 5.88 eV all of them do, a spread of 0.50 eV. The first polarisation lies along b and the last at 34° from c, 90° apart.", "Up to 12 eV, the mean ε₂, smoothed by 0.1 eV, has 5 peaks, of which the lowest in energy and the most prominent are 2.5 at 6.1 eV, 4.6 at 7.2 eV, 1.4 at 8.4 eV and 2.4 at 9.3 eV.", "The remaining notes are on the crystal's structure and ground state.", "Its volume ends 7% smaller and its cell's a ends 7% shorter than in the measured structure from which it began. The calculation leaves out thermal and zero-point expansion."]}, "run_times": {"this_property": ["HSE06 single point with band energies (34 atoms, 20 k-points, bands at 3 k-points): 34 s on 16 vCPUs (Intel Xeon).", "r²SCAN+rVV10 single point with independent-particle optics (34 atoms, 81 k-points, 137 bands, k·p interpolation between the k-points): 37 s on 16 vCPUs (Intel Xeon).", "r²SCAN+rVV10 single point with independent-particle optics (34 atoms, 81 k-points, 1 k-point for the optics, 51 empty bands): 30 s on 16 vCPUs (Intel Xeon).", "Together these used 27 vCPU-minutes."]}}